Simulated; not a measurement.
{"formula": "C10H8CdCl2N2", "space_group": "C2/c", "property": "effective masses", "method": {"name": "r²SCAN+rVV10 without spin–orbit coupling or phonons, as the bare bands' conductivity masses, averaged over each edge's carriers at 300 K", "program": "The DFT code and BoltzTraP2 26.3.1"}, "notes": ["A carrier's mass is the harmonic mean over directions.", "The distance to the next band is the least at one k-point, among the states within 0.1 eV of the edge.", "Coordinates of k are in the reciprocal axes of the conventional cell.", "The remaining notes are on the crystal's structure and ground state.", "The gap in r²SCAN+rVV10 is typically 20 to 30% too narrow, by our tests."], "caution": "Some of these results are doubtful; see the notes after them.", "values": {"electron_mass_mₑ": 5.0, "electron_masses_by_direction_mₑ": {"at 5° from the normal to the ab plane": 2.3, "at 5° from a": 8.4, "along b": 18}, "electron_density_of_states_mass_mₑ": 4.8, "effective_density_of_conduction_states_at_300_K_per_cm3": 2.6e+20, "conduction_bottom_at": "zone-boundary point k = (1, 0, 0)", "distance_to_the_next_conduction_band_eV": 0.4, "hole_mass_mₑ": 2.7, "hole_masses_by_direction_mₑ": {"at 4° from the normal to the bc plane": 1.2, "at 4° from c": 7.3, "along b": 7.7}, "hole_density_of_states_mass_mₑ": 5.6, "effective_density_of_valence_states_at_300_K_per_cm3": 3.3e+20, "valence_top_at": "near k = (0.16, 0, −0.31)", "distance_to_the_next_valence_band_eV": 0.0}, "structure": {"cell": {"a": 16.997, "b": 9.243, "c": 7.008, "beta": 108.8}, "sites": [["N", "8f", 0.0759, 0.1992, 0.393], ["H", "8f", 0.06, 0.1622, 0.8339], ["H", "8f", 0.1754, 0.3131, 0.5744], ["H", "8f", 0.2023, 0.1497, 0.0667], ["H", "8f", 0.2355, 0.4075, 0.3079], ["Cd", "4e", 0, 0.4075, 0.25], ["C", "8f", 0.0426, 0.0701, 0.3233], ["C", "8f", 0.0868, 0.0577, 0.8868], ["C", "8f", 0.1531, 0.2054, 0.5221], ["C", "8f", 0.1674, 0.0506, 0.0187], ["C", "8f", 0.2019, 0.0832, 0.5873], ["Cl", "8f", 0.0968, 0.4194, 0.0073]], "relaxed_in": "r²SCAN+rVV10", "starting_structure": "a measured one from the Crystallography Open Database"}, "ground_state": {"method": "r²SCAN+rVV10", "program": "dft", "energy_above_hull_meV_per_atom": 192, "magnetic_order": "none"}, "notes_on_the_results": {"on_the_method": {"known_error": "We have no test on bands as narrow as its electrons', whose masses depend strongly on the functional, and whose real carriers often hop as small polarons, while in our tests the holes' masses of nine semiconductors were 13% off HSE06's."}}, "run_times": {"this_property": ["r²SCAN+rVV10 single point with band energies, 7 runs (46 atoms, 24 k-points): from 7 s (bands at 19 k-points) to 45 s (bands at 320 k-points) on 16 vCPUs (AMD EPYC), summing to 3.1 min.", "BoltzTraP2, band interpolation and Boltzmann transport (46 atoms, 8 bands, 553 irreducible k-points): 26 s on 4 vCPUs (AMD EPYC).", "Together these used 51 vCPU-minutes."]}}